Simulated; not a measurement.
{"formula": "CsLaPo2", "space_group": "R-3m", "property": "refractive index and optical absorption", "method": {"name": "r²SCAN+rVV10 by independent particles, moved to HSE06's gap, without excitons, local fields, phonons or spin–orbit coupling", "program": "dft", "known_error": "In our tests on 54 crystals with direct gaps over 1.2 eV, it missed the refractive index measured below the gap by 3% on average, while Abbe numbers were about a quarter too high, and absorption near the edge was often only half the measured."}, "notes": ["r²SCAN+rVV10 misplaces the f levels of La, so the transitions from or to them are unreliable.", "The onsets share the error of HSE06's gap. We have no test against measurement on compounds of Po or At, and in our tests on 56 of Tl, Pb or Bi, HSE06 without spin–orbit coupling missed the measured gap by 0.5 eV on average, and was usually too wide.", "Coordinates of k are in the reciprocal axes of the conventional cell.", "The remaining notes are on the crystal's structure and ground state.", "Nearly all the compounds of Po from which the hull is built are copies of like elements' compounds, so a missing competing phase is likelier than usual.", "Without spin–orbit coupling, the gap in r²SCAN+rVV10 of a compound of Pb, Bi or Po can be far wider than the real one, as it is in PbTe and Bi₂Te₃.", "With spin–orbit coupling a gap in r²SCAN+rVV10 is usually too narrow, so it needn't be nearer the real one than the gap without."], "caution": "Some of these results are doubtful; see the notes after them.", "structure": {"cell": {"a": 4.815, "c": 27.084}, "sites": [["Cs", "3a", 0, 0, 0], ["La", "3b", 0, 0, 0.5], ["Po", "6c", 0, 0, 0.2338]], "relaxed_in": "r²SCAN+rVV10", "starting_structure": "a guess, made by putting other elements into another crystal's structure, with its cell estimated from like compounds, by learned potentials and a fit to DFT's volumes"}, "values": {"refractive_index_at_long_wavelengths": 2.54, "electronic_permittivity": 6.46, "refractive_index_at_589_nm": 2.93, "refractive_index_at_589_nm_by_polarisation": {"across c": 3.02, "along c": 2.74}, "birefringence_at_long_wavelengths": 0.138, "birefringence_at_589_nm": 0.283, "abbe_number": null, "onset_of_direct_absorption_at_1_per_μm_eV": 2.5, "onset_above_band_gap_eV": 0.59, "onset_of_direct_absorption_at_10_per_μm_eV": 2.61, "direct_absorption_at_589_nm_per_μm": 0, "efficiency_of_an_ideal_solar_cell_0.5_μm_thick_by_direct_absorption_percent": 8.9}, "ground_state": {"method": "r²SCAN+rVV10", "program": "dft", "energy_above_hull_meV_per_atom": 0, "magnetic_order": "none"}, "notes_on_the_results": {"notes": ["Every transition is moved up by 0.34 eV, which makes the least direct gap 2.50 eV, as in HSE06. The band gap in HSE06 is 1.91 eV, and without phonons nothing is absorbed between the two.", "The transition across r²SCAN+rVV10's least direct gap, at the zone-boundary point k = (0, 0.5, 1), is allowed: its Kane energy 2|p|²/m is 1.62 eV, as a mean over polarisations (2.4 across c and 0.00 along c). Another strong transition lies only 0.09 eV higher, and isn't counted.", "The polarisations' onsets lie close together: their spread, from where one reaches 1 per μm to where all do, is 0.07 eV.", "Up to 10 eV, the mean ε₂, smoothed by 0.1 eV, has peaks of 8.4 at 3.0 eV and 11 at 5.5 eV.", "The mean index rises by 0.7475 from 656 to 486 nm, for an Abbe number of 2.6, which doesn't count, since the crystal absorbs at or near those wavelengths.", "Sunlight (AM1.5G) offers 16.6 mA/cm² above the band gap of 1.91 eV, of which a film 500 nm thick on a mirror, with no reflection at its front, absorbs 6.1 by direct transitions. With only the radiative loss of a perfect absorber with that gap, a film's efficiency would be 8.9%. With so indirect a gap a real film also absorbs with a phonon's help, as silicon does, and could be far more efficient.", "Spin–orbit coupling, which is left out, narrows the least direct gap by 0.68 eV, and may move the onsets by as much. The absorption at 589 nm could then be much stronger. A solar cell's efficiency could be far from this one."]}, "run_times": {"this_property": ["HSE06 single point with band energies (4 atoms, 50 k-points, bands at 2 k-points): 18 s on 16 vCPUs (Intel Xeon).", "r²SCAN+rVV10 single point with independent-particle optics, 2 runs (4 atoms, 100 k-points): 25 s (1 k-point for the optics, 22 empty bands) and 9.1 min (43 empty bands, k·p interpolation between the k-points) on 4 vCPUs (Intel Xeon).", "Together these used 43 vCPU-minutes."]}}